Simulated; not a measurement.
{"series": "Knocking atoms off Si₀.₅Ge₀.₅(100)-(2×1), with one H on each dimer atom, then modified (H replaced by F: 8 in the cell, or 6.5 per nm²), along the normal", "what_changes": "the kicked atoms", "about": "These values are gathered from the members' own records, and the series may have further members that aren't given here. A pair of members is compared in the methods that have both. The methods disagree on it if two put it in opposite orders, each by more than any stated margin, and it's otherwise too close to tell if one is within that margin. Signs are counted likewise. A percentage is null where the mean size is within the margin. Agreement between methods doesn't show that they're right.", "quantities": [{"quantity": "the least kick that takes it off, in eV", "methods_and_checks": ["Molecular dynamics in r²SCAN in VASP, on few k-points, with each threshold found to within 3%. Where surfaces are compared, each has one site, chosen for its few bonds to the host, and beside a foreign atom if any is. It needn't be the easiest site. A group's atoms all get the same velocity, and the threshold for a recoil of just one of them could be quite different. A sample was searched again in other functionals. Three thresholds in r²SCAN were checked against electron-beam damage. A threshold's largest part is the energy to free an atom, which was checked by 24 elements' cohesive energies, without zero-point or spin–orbit terms. In r²SCAN those are a mean of 0.36 eV (6%) off, and the differences between elements 0.51 eV (25%), of which 94% have the right sign. The three thresholds meet the marks that were set beforehand, and those differences miss theirs, of 20%. Neither check has a surface of this sort, so it's unchecked."], "members": [{"member": "F from atom 77, with 1 bond to Si", "note": "F₃Si leaves. Its own record lists doubts.", "r²SCAN": 4.69}, {"member": "Si from atom 75, with 4 bonds to F and Ge", "note": "SiF₃ leaves. Its own record lists doubts.", "r²SCAN": 5.4}, {"member": "SiF₃ from atom 75, with 1 bond to Ge", "note": "Its own record lists doubts.", "r²SCAN": 3.5}]}, {"quantity": "the frozen removal energy, in eV", "methods_and_checks": ["In VASP, on few k-points. The energy to take the kicked atoms far away with every atom frozen, theirs and the slab's, as single points on the r²SCAN structure. The slab and the free atoms are each neutral, and each the lowest that a few starting spins led to. The other methods start from r²SCAN's electronic states, and only rVV10 has long-range dispersion. Nothing relaxes, so it's more than a desorption energy. It can't be measured."], "members": [{"member": "F from atom 77, with 1 bond to Si", "note": "Its own record lists doubts.", "r²SCAN": 6.68, "r²SCAN+rVV10": 6.71, "PBEsol": 6.95, "RPBE": 6.33, "HSE06": 6.54}, {"member": "Si from atom 75, with 4 bonds to F and Ge", "note": "Its own record lists doubts.", "r²SCAN": 18.04, "r²SCAN+rVV10": 18.17, "PBEsol": 17.96, "RPBE": 16.21, "HSE06": 18.15}, {"member": "SiF₃ from atom 75, with 1 bond to Ge", "note": "Its own record lists doubts.", "r²SCAN": 2.83, "r²SCAN+rVV10": 3.0, "PBEsol": 2.85, "RPBE": 2.37, "HSE06": 2.8}], "agreement": {"margin": 0.1, "all methods": {"on_each_member's_sign": {"agree": 3, "disagree": 0}, "on_each_pair's_order": {"agree": 3, "disagree": 0}}, "r²SCAN+rVV10 against r²SCAN": {"on_each_member's_sign": {"agree": 3, "disagree": 0}, "on_each_pair's_order": {"agree": 3, "disagree": 0}, "mean_difference": 0.11, "mean_absolute_difference_as_percent_of_the_mean_size": 1.2, "mean_absolute_difference_in_changes_between_members_as_percent_of_their_mean_size": 0.9}, "PBEsol against r²SCAN": {"on_each_member's_sign": {"agree": 3, "disagree": 0}, "on_each_pair's_order": {"agree": 3, "disagree": 0}, "mean_difference": 0.07, "mean_absolute_difference_as_percent_of_the_mean_size": 1.3, "mean_absolute_difference_in_changes_between_members_as_percent_of_their_mean_size": 2.3}, "RPBE against r²SCAN": {"on_each_member's_sign": {"agree": 3, "disagree": 0}, "on_each_pair's_order": {"agree": 3, "disagree": 0}, "mean_difference": -0.88, "mean_absolute_difference_as_percent_of_the_mean_size": 9.6, "mean_absolute_difference_in_changes_between_members_as_percent_of_their_mean_size": 9.7}, "HSE06 against r²SCAN": {"on_each_member's_sign": {"agree": 3, "disagree": 0}, "on_each_pair's_order": {"agree": 3, "disagree": 0}, "mean_difference": -0.02, "mean_absolute_difference_as_percent_of_the_mean_size": 1.0, "mean_absolute_difference_in_changes_between_members_as_percent_of_their_mean_size": 1.6}}}]}